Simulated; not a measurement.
{"formula": "Ba2CaZn3F12", "space_group": "R-3m", "property": "refractive index and optical absorption", "method": {"name": "r²SCAN by independent particles, moved to HSE06's gap, without excitons, local fields, phonons or spin–orbit coupling", "program": "dft", "known_error": "In our tests on 54 crystals with direct gaps over 1.2 eV, it missed the refractive index measured below the gap by 3% on average, while Abbe numbers were about a quarter too high, and absorption near the edge was often only half the measured."}, "notes": ["The onsets rest on HSE06's gap, which is too narrow in such halides, and leave out excitons, which lower a real edge and so take back part of that error. In our tests on five, that gap lay from 1.5 eV under the measured edge of absorption to 0.3 above it.", "The remaining notes are on the crystal's structure and ground state.", "The gap of a halide in r²SCAN is typically 25 to 35% too narrow, by our tests."], "structure": {"cell": {"a": 7.255, "c": 16.894}, "sites": [["Ba", "6c", 0, 0, 0.3879], ["Ca", "3a", 0, 0, 0], ["Zn", "9d", 0.5, 0, 0.5], ["F", "18h", 0.1376, 0.8624, 0.1401], ["F", "18h", 0.1484, 0.8516, 0.7132]], "relaxed_in": "r²SCAN", "starting_structure": "a calculated one from the Alexandria database"}, "values": {"refractive_index_at_long_wavelengths": 1.51, "electronic_permittivity": 2.27, "refractive_index_at_589_nm": 1.52, "refractive_index_at_589_nm_by_polarisation": {"across c": 1.51, "along c": 1.52}, "birefringence_at_long_wavelengths": 0.009, "birefringence_at_589_nm": 0.009, "abbe_number": 90, "onset_of_direct_absorption_at_1_per_μm_eV": 8.2, "onset_above_band_gap_eV": 1.4, "onset_of_direct_absorption_at_10_per_μm_eV": 8.72, "direct_absorption_at_589_nm_per_μm": 0, "efficiency_of_an_ideal_solar_cell_0.5_μm_thick_by_direct_absorption_percent": 0.0}, "ground_state": {"method": "r²SCAN", "program": "dft", "energy_above_hull_meV_per_atom": 100, "magnetic_order": "none"}, "notes_on_the_results": {"notes": ["Every transition is moved up by 1.70 eV, which makes the least direct gap 6.80 eV, as in HSE06. That is also its band gap.", "The transition across r²SCAN's least direct gap, at Γ, is forbidden or nearly so: its Kane energy 2|p|²/m is under 0.01 eV. The first transition at that point whose mean Kane energy is 1 eV or more lies 1.62 eV higher.", "Direct absorption that is under 1 per μm, but can still matter in a thick piece, begins at the least direct gap of 6.80 eV.", "Some polarisation reaches 1 per μm at 8.18 eV, and at 8.33 eV all of them do, a spread of 0.15 eV. By axis, it is first reached at 8.18 eV across c and 8.33 eV along c.", "Up to 14 eV, the mean ε₂, smoothed by 0.1 eV, has peaks of 1.8 at 10.3 eV and 2.2 at 12.2 eV."]}, "run_times": {"this_property": ["HSE06 single point with band energies (18 atoms, 3×3×3 k-mesh, bands at 3 k-points): 18 s on 16 vCPUs (AMD EPYC).", "r²SCAN single point with independent-particle optics (18 atoms, 4×4×4 k-mesh, 145 bands, k·p interpolation between the k-points): 56 s on 4 vCPUs (AMD EPYC).", "r²SCAN single point with independent-particle optics (18 atoms, 4×4×4 k-mesh, 1 k-point for the optics, 50 empty bands): 13 s on 4 vCPUs (AMD EPYC).", "Together these used 9.4 vCPU-minutes."]}}